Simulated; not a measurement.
{"formula": "Y4Ni4Al", "space_group": "C2/m", "property": "electric field gradients and quadrupole couplings", "method": {"name": "r²SCAN", "program": "our DFT code", "known_error": "In our tests on 74 crystals, 83 quadrupole couplings of various elements lay typically 10% from the measured ones, and within 25% four times in five, though small ones can be far off."}, "notes": ["The gradients are for atoms at rest. Vzz is the tensor's principal value of largest size. A coupling is the size of eQVzz/h, for the isotope's tabulated quadrupole moment Q (Stone, IAEA, INDC(NDS)-0833, 2021). A site's number counts its element's sites in the structure's order."], "caution": "Some of these results are doubtful; see the notes after them.", "structure": {"cell": {"a": 10.009, "b": 4.017, "c": 9.158, "beta": 108.67}, "sites": [["Y", "4i", 0.1072, 0, 0.3825], ["Y", "4i", 0.2393, 0, 0.8388], ["Ni", "4i", 0.4028, 0, 0.378], ["Ni", "4i", 0.464, 0, 0.1346], ["Al", "2a", 0, 0, 0]], "relaxed_in": "r²SCAN", "starting_structure": "a guess, made by putting other elements into a known structure and scaling its cell"}, "values": {"sites": {"Y1": {"Vzz_1e21_V_per_m2": 2.68, "asymmetry": 0.48}, "Y2": {"Vzz_1e21_V_per_m2": 6.43, "asymmetry": 0.4}, "Ni1": {"Vzz_1e21_V_per_m2": -3.53, "asymmetry": 0.34, "isotope": "61Ni", "quadrupole_coupling_size_MHz": 13.8, "highest_NQR_line_MHz": 7.03}, "Ni2": {"Vzz_1e21_V_per_m2": 3.98, "asymmetry": 0.6, "isotope": "61Ni", "quadrupole_coupling_size_MHz": 15.6, "highest_NQR_line_MHz": 8.25}, "Al": {"Vzz_1e21_V_per_m2": 2.13, "asymmetry": 0.6, "Vzz_axis": "at 86° to its shortest bond (to Ni)", "isotope": "27Al", "quadrupole_coupling_size_MHz": 7.56, "highest_NQR_line_MHz": 2.14}}}, "ground_state": {"method": "r²SCAN", "program": "our DFT code", "energy_above_hull_meV_per_atom": 11, "magnetic_order": "none"}, "notes_on_the_results": {"notes": ["By Löwdin's projections, Al's p orbital along the axis of Vzz holds 0.90 electrons, and the two across it 0.89 each on average. These counts move charge from anions to cations, so they compare only between sites with like neighbours, and to about 0.03 electron. In our tests an imbalance of under 0.2 electron followed the gradient poorly.", "The gradient at Ni1 and Ni2 is less sure than the known error says. In our repeats of gradients over 0.3 × 10²¹ V/m² that passed our other checks, our DFT code's and VASP's sizes differed by over a quarter at 17 of 48 sites of Ni and 12 of 44 of Ir, against 4% of all others.", "At Y1, Y2, Ni1 and Ni2, a coarser mesh of k-points may change the gradient by up to a quarter, or by 0.04 × 10²¹ V/m² where it is small."]}, "run_times": {"this_property": ["Our DFT code, r²SCAN single point with electric field gradients, 2 runs (9 atoms): 37 s (1,152 k-points) and 68 s (2,304 k-points) on 16 vCPUs (Intel Xeon).", "Our DFT code, r²SCAN single point (9 atoms, 576 k-points): 16 s on 16 vCPUs (Intel Xeon).", "Together these used 32 vCPU-minutes."]}}